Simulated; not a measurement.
{"step": "CH3C(CH)NH2* → CH3C(CH)NH* + H*", "face": "NiAl(110)", "about": "Part of a network of reactions for the thermal atomic layer deposition of NiAl on itself. The slab was cut from the crystal at rev-vdW-DF2's lattice (a = 2.881 Å), and is 6.2 Å thick, with its lowest 50% of atoms held and Al and Ni outermost. In rev-vdW-DF2 it had the lowest surface energy of 8 endings of 5 low-index faces that aren't polar, each in its smallest cell, at chemical potentials midway between those of the film's equilibria with its two neighbouring solids. In rev-vdW-DF2's tests of this slab with Cl, CO and an adatom, a finer k-mesh than the energies' moved an energy of adsorption by up to 0.02 eV (1.2%), a wider cell (where the site was the same) by 0.01 eV (1.1%), and more held layers by 0.04 eV (2.9%), where the percentages are of those energies' mean size.", "method": "Plane-wave PAW DFT in our DFT code. rev-vdW-DF2 made the structures and vibrations, from starts that learned potentials proposed, and r²SCAN+rVV10, optB88-vdW and RPBE are single points on those structures. optB88-vdW is close kin to rev-vdW-DF2, so their agreement shows little, and RPBE has no dispersion, so it binds large fragments too weakly. A star marks what is adsorbed. Each fragment is alone in its cell on a clean face, where a film that grows is crowded and rough. Energies are electronic, with no zero-point energy unless they say so. The slab is Al32Ni32, with its lowest 32 atoms held, in a cell of 0.94 nm² by 25 Å, with a dipole correction. Its k-mesh is 2×2 shifted for structures and 3×3 for energies, which are extrapolated from a Gaussian smearing of 0.2 eV. Each energy had a search for lower electronic states. rev-vdW-DF2's also tested for a magnet, and the other methods have spin only where it found one. Wavenumbers are with the slab held still, so by the reduced mass the stretch of a bond to one of its atoms is too low, by up to about half where that atom is much the lighter. Reactants and products are each at their lowest found, and apart, from runs that aren't among those timed here. Atoms count as bonded within 1.22 times the sum of their covalent radii plus 0.1 Å, and hollows of different stacking aren't told apart.", "search": "The learned potential PET-MAD began 18 scans and 40 guesses with the bonds half made, and refined the lowest, which it also tried at 24 other places. Another learned potential climbed from 32 copies of the lowest tops. DFT tried 2 of the lowest paths, and a lower one may exist. Moves between sites and conformers are taken to be faster than the step. One calculator jumped between all these structures, which is the likely cause of any warning on its trajectory's energy.", "known_errors": ["Against 15 barriers of small molecules on Ru, Rh, Ir and NiAl, derived from measurements (three are those of functionals that match molecular beams, one of them RPBE), the mean absolute error was 0.41 eV (46% of the mean size) in rev-vdW-DF2, 0.50 (55%) in r²SCAN+rVV10, 0.35 (39%) in optB88-vdW and 0.16 (18%) in RPBE. On average rev-vdW-DF2 put the 7 from the gas 0.56 eV (77%) too low, the 5 splittings on the surface 0.29 eV (31%) too low and the 3 recombinations 0.28 eV (22%) too high. In rev-vdW-DF2, 29 differences between them of over 0.2 eV (0.87 on average) were 58% off, and 86% had the right sign. So rev-vdW-DF2 missed our pass mark (0.2 eV and 25%, with differences under 50% off and 85% right in sign). RPBE met it. Trends between faces are barely tested. No measured case had a halogen, a precursor or a large ligand, or was on Mo or a silicide.", "A random 162 steps were searched again on PET-MAD alone, about three times as hard and from another seed. In rev-vdW-DF2 its top was over 0.1 eV lower (about 14% of a typical barrier) in 24, and that much higher in 11. Only 10 of the lower ones were converged saddles that lead to the products, and those were at most 0.5 eV lower.", "As a test of the program alone, VASP made r²SCAN+rVV10 single points on the same structures for 1099 steps of smaller fragments without spin. Its barriers differed from our DFT code's by a mean 0.004 eV (0.6% of their mean size), and by at most 0.03."], "outcome": "The top is a saddle that was converged on DFT's forces, with a negative curvature along its mode. DFT relaxations from its two sides gave the structures before and after it. Those could stop at 0.05 eV/Å, so either may be a shelf and no true minimum.", "top_above_the_reactants_eV": {"rev-vdW-DF2": 0.56, "r²SCAN+rVV10": 0.64, "optB88-vdW": 0.57, "RPBE": 0.42, "range": "0.22 eV, 40% of their mean size (0.08 eV without RPBE)"}, "reaction_energy_eV": {"rev-vdW-DF2": -0.33, "r²SCAN+rVV10": -0.37, "optB88-vdW": -0.36, "RPBE": -0.47, "range": "0.14 eV, 37% of their mean size (0.04 eV without RPBE)", "signs": "agree"}, "rates": {"about": "By transition-state theory, at kT/h over the highest in free energy of the top and the two sides, with no tunnelling, diffusion or count of equivalent paths. Where two fragments meet, a constant is per site, and is to be multiplied by both coverages. The adsorbate's atoms vibrate harmonically on a rigid slab, with imaginary modes and those under 50 cm⁻¹ raised to that, which understates the entropy of what is loosely bound.", "°C": [200, 300, 400], "forward": {"rev-vdW-DF2_zero_point_change_to_the_top_eV": -0.19, "rev-vdW-DF2_prefactor_over_the_top_at_300_°C_per_s": "2.1e+13", "log10_rate_constant_per_s": {"rev-vdW-DF2": [9.3, 10.1, 10.6], "r²SCAN+rVV10": [8.5, 9.4, 10.1], "optB88-vdW": [9.2, 10.0, 10.6], "RPBE": [10.8, 11.3, 11.7], "range": [2.3, 1.9, 1.6], "range_without_RPBE": [0.8, 0.7, 0.5]}}, "backward": {"rev-vdW-DF2_zero_point_change_to_the_top_eV": -0.04, "rev-vdW-DF2_prefactor_over_the_top_at_300_°C_per_s": "2.9e+12", "log10_rate_constant_per_s": {"rev-vdW-DF2": [3.3, 5.0, 6.1], "r²SCAN+rVV10": [2.1, 4.0, 5.2], "optB88-vdW": [3.0, 4.6, 5.8], "RPBE": [3.4, 5.0, 6.1], "range": [1.3, 1.0, 0.9], "range_without_RPBE": [1.2, 1.0, 0.9]}}}, "in_rev-vdW-DF2": {"apart": {"CH3C(CH)NH2*": "C to 1 Al and 1 Ni; C to 1 Ni; N to 1 Al", "CH3C(CH)NH*": "C to 1 Al and 1 Ni; N to 1 Al", "H*": "H to 1 Al and 2 Ni"}, "along_the_path": {"before": {"eV_against_the_top_on_the_structures_mesh": -0.44, "parting_N8–H10_Å": 1.03, "bonded": "C to 1 Al and 1 Ni; N to 1 Al"}, "top": {"eV_against_the_top_on_the_structures_mesh": 0.0, "parting_N8–H10_Å": 1.37, "bonded": "C to 1 Al and 1 Ni; N to 1 Al; H to 1 Ni"}, "after": {"eV_against_the_top_on_the_structures_mesh": -0.93, "parting_N8–H10_Å": 3.37, "bonded": "C to 1 Al and 1 Ni; N to 1 Al; H to 2 Ni"}}, "at_the_top": {"bonds_to_the_slab_Å": {"C1–Ni(s)": [2.0], "C1–Al(s)": [2.17], "N8–Al(s)": [1.98], "H10–Ni(s)": [1.69]}, "own_bonds_Å": {"C1–C3": 1.39, "C3–C4": 1.5, "C3–N8": 1.38}, "bader_charge_e": -0.95, "bader_charges_e": {"C1": -0.63, "C3": 0.38, "C4": 0.02, "N8": -1.28}, "work_function_eV": {"clean": 4.89, "with_it": 3.89}, "d_band_centre_of_the_bonded_atoms_when_clean_eV": -1.53, "largest_move_of_a_slab_atom_Å": 0.14, "wavenumbers_cm-1": "1052i 71 117 142 208 260 262 296 497 544 612 637 822 883 950 989 1010 1045 1120 1188 1339 1355 1412 1428 1476 2918 2971 3002 3039 3401", "structure_Å": "C1 0.00 0.00 1.62; H2 0.04 0.96 2.15; C3 0.18 -1.07 2.48; C4 0.45 -0.95 3.95; H5 0.30 0.08 4.29; H6 -0.21 -1.61 4.53; H7 1.49 -1.24 4.17; N8 0.26 -2.34 1.92; H9 0.31 -3.12 2.58; H10 1.46 -2.42 1.26; Al(s) 1.46 -0.15 0.03; Ni(s) -1.05 -0.07 -0.08; Al(s) -0.34 -2.57 0.05; Ni(s) 2.29 -2.52 -0.20"}}, "run_times": ["a search for a fragment's poses with the learned potential PET-MAD (74 atoms): 306 s on 16 vCPUs (AMD EPYC).", "a search for a step's saddles with the learned potential PET-MAD (74 atoms): 926 s on 16 vCPUs (AMD EPYC).", "rev-vdW-DF2 search for a saddle and its ends in our DFT code, with the learned potential PET-MAD choosing the steps (74 atoms): 1,228 s on 16 vCPUs (Intel Xeon).", "rev-vdW-DF2 relaxation of a slab in our DFT code (64 atoms): 23 s on 16 vCPUs (AMD EPYC).", "rev-vdW-DF2 single point on a slab in our DFT code, with a search for lower electronic states, 3 runs (64 to 74 atoms): 12 to 228 s each on 16 vCPUs (AMD EPYC, Intel Xeon).", "r²SCAN+rVV10 single point on a slab in our DFT code, with a search for lower electronic states, 2 runs (64 to 74 atoms): 68 to 82 s each on 16 vCPUs (AMD EPYC).", "optB88-vdW single point on a slab in our DFT code, with a search for lower electronic states, 2 runs (64 to 74 atoms): 25 to 38 s each on 16 vCPUs (AMD EPYC).", "RPBE single point on a slab in our DFT code, with a search for lower electronic states, 2 runs (64 to 74 atoms): 17 to 40 s each on 16 vCPUs (AMD EPYC).", "searches for saddles and their ends with a learned potential, and not DFT (74 atoms): 13 s on one shared H100.", "rev-vdW-DF2 force constants of an adsorbate by finite differences in our DFT code, 2 runs (74 atoms): 234 to 291 s each on 16 vCPUs (AMD EPYC)."]}